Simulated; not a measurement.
{"formula": "C11H16Cl2HgN4", "space_group": "P-1", "property": "Bader charges", "method": {"name": "r²SCAN+rVV10, with Bader's analysis of the density", "program": "our DFT code", "known_error": "In our tests on over 100 crystals, our DFT code's and VASP's mean charges of an element differed by 0.01 e in the median, and by about 0.3 e at most, in perchlorates, where our DFT code's match a calculation with all the electrons."}, "notes": ["Sites are numbered by element in the order of the structure's list, and are given only where an element's atoms differ by 0.05 e or more.", "A Bader charge is not an oxidation state: in a salt it's usually smaller, and in an alloy it also counts how the atoms share the space.", "Our own script averages the atoms' charges, and gives any maximum of the density on a bond between two like atoms of a non-metal or metalloid to those atoms.", "The values leave out spin–orbit coupling.", "The remaining notes are on the crystal's structure and ground state.", "In a crystal of molecules, the gap in r²SCAN+rVV10 was typically 35 to 45% narrower than by G₀W₀ in our tests."], "values": {"mean_charges_e": {"N": -0.83, "H": 0.06, "Hg": 0.94, "C": 0.23, "Cl": -0.57}, "charges_of_unlike_sites_e": {"N1": -0.88, "N2": -0.78, "N3": -0.88, "N4": -0.78, "H1": 0.12, "H2": 0.09, "H3": 0.07, "H4": 0.05, "H5": 0.04, "H6": 0.04, "H7": 0.05, "H8": 0.06, "H9": 0.07, "H10": 0.04, "H11": 0.09, "H12": 0.05, "H13": 0.05, "H14": 0.09, "H15": 0.06, "H16": 0.05, "C1": 0.74, "C2": 0.41, "C3": -0.01, "C4": 0.52, "C5": -0.01, "C6": 0.0, "C7": -0.02, "C8": 0.4, "C9": -0.01, "C10": -0.02, "C11": 0.52, "Cl1": -0.61, "Cl2": -0.54}, "mean_basin_volumes_Å3": {"N": 11.1, "H": 6.4, "Hg": 21.9, "C": 9.7, "Cl": 31.7}}, "structure": {"cell": {"a": 7.539, "b": 9.053, "c": 11.458, "alpha": 67.98, "beta": 71.86, "gamma": 81.11}, "sites": [["N", "2i", 0.0762, 0.4556, 0.2281], ["N", "2i", 0.0817, 0.5975, 0.1279], ["N", "2i", 0.2433, 0.5499, 0.6424], ["N", "2i", 0.3143, 0.4086, 0.7115], ["H", "2i", 0.0187, 0.6729, 0.5737], ["H", "2i", 0.027, 0.4615, 0.617], ["H", "2i", 0.0787, 0.1148, 0.3191], ["H", "2i", 0.1115, 0.7733, 0.8733], ["H", "2i", 0.265, 0.1727, 0.3536], ["H", "2i", 0.3087, 0.6581, 0.8144], ["H", "2i", 0.2399, 0.8396, 0.4425], ["H", "2i", 0.3068, 0.1088, 0.2182], ["H", "2i", 0.2804, 0.9016, 0.5605], ["H", "2i", 0.2487, 0.7075, 0.3068], ["H", "2i", 0.3618, 0.3591, -0.0114], ["H", "2i", 0.331, 0.7897, 0.89], ["H", "2i", 0.3679, 0.6806, 0.1581], ["H", "2i", 0.3281, 0.3594, 0.4307], ["H", "2i", 0.4694, 0.8791, 0.4298], ["H", "2i", 0.4513, 0.8147, 0.2047], ["Hg", "2i", 0.1047, 0.1821, 0.8394], ["C", "2i", 0.0495, 0.5593, 0.6442], ["C", "2i", 0.1875, 0.3418, 0.1862], ["C", "2i", 0.2103, 0.1761, 0.2747], ["C", "2i", 0.1973, 0.5741, 0.021], ["C", "2i", 0.2391, 0.7057, 0.8922], ["C", "2i", 0.2671, 0.4151, 0.0536], ["C", "2i", 0.338, 0.8289, 0.4983], ["C", "2i", 0.3754, 0.6614, 0.5776], ["C", "2i", 0.3878, 0.6998, 0.2417], ["C", "2i", 0.462, 0.413, 0.3922], ["C", "2i", 0.4932, 0.4304, 0.692], ["Cl", "2i", 0.1022, 0.1469, 0.6358], ["Cl", "2i", 0.2305, 0.0186, 0.02]], "relaxed_in": "r²SCAN+rVV10", "starting_structure": "a measured one from the Crystallography Open Database"}, "ground_state": {"method": "r²SCAN+rVV10", "program": "our DFT code", "energy_above_hull_meV_per_atom": 217, "magnetic_order": "none"}, "notes_on_the_results": {"notes": ["The remaining notes are on the crystal's structure and ground state.", "Its volume ends 6% smaller than in the measured structure from which it began. The calculation leaves out thermal and zero-point expansion."]}, "run_times": {"this_property": ["Our DFT code, r²SCAN+rVV10 single point with Bader charges (68 atoms, 60 k-points): 69 s on 16 vCPUs (Intel Xeon)."]}}